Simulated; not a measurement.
{"material": "TiC on 6H-SiC(000-1)", "family": "contacts to silicon carbide", "design": {"semiconductor": "6H-SiC", "face": "(000-1)", "contact": "TiC"}, "name": "TiC on 6H-SiC(000-1)", "semiconductor": "6H-SiC", "semiconductor_face": "(000-1)", "contact": "TiC", "contact_structure": "rock salt", "contact_space_group": "Fm-3m", "spin": "none, so any magnetic order is left out", "terminating_element": null, "segregated_element": null, "method": "Periodic cells of alternating semiconductor and contact, each with two interfaces and its own orientation of the contact, which takes the strain. The learned potential PET-MAD chose each cell's endings and arrangement. Our DFT code then relaxed all but the semiconductor's middle in r²SCAN (PAW, 480 eV). A barrier joins r²SCAN's Fermi level to the bulk's HSE06 band edges through the electrostatic potential in that middle, with spin–orbit coupling in the valence edge. It is the named face's, and the interface energy is the mean of that face's and the opposite one's. The interface energy is against the bulk semiconductor and the strained contact, whose strain energy is the learned potential's, at the chemical potentials given, which are in the middle of any range that is left free, and against the pure element for any added atoms. That with no reservoir has each cell at the potentials that favour it least, of those that the two crystals allow. A relaxation has settled once its forces are under 0.12 eV/Å and the next step promises under 0.03 eV, or once they are under 0.35 eV/Å and two steps have gained under 0.03 eV.", "check_against_measurements": {"summary": "This method failed its comparison with measurements on such contacts. Against 8 published barriers of cleanly laid or reacted contacts on bare 6H-SiC, it was 0.39 eV off (root mean square), and 0.18 eV too high on average. Seven more, on oxygen-covered 3C-SiC, were 0.71 eV too low. Over all 15, the difference between two contacts was 0.51 eV off, which is worse than the 0.41 eV of predicting none, and had the right sign in only 12 of 23 pairs that differ by 0.2 eV or more. Most compounds, and interface energies, are unchecked. The calculated gaps are 0.11 to 0.14 eV under the measured ones in Hara's thesis (Kyoto University). So these values are this method's, and aren't known to be a real contact's.", "properties": {}}, "notes": ["with one cell, the barrier is that of the arrangement found, and another search could give a different one", "on this polar face the barrier is rough, as the potential's slope in the semiconductor's middle is followed in a straight line to the face", "every interface is clean and at 0 K; the search lets the outer 3 to 4 Å of each crystal mix, which for a reactive metal can take up most or all of the contact, as that may be only 11 Å thick", "the search is short and can miss the lowest arrangement, and the barriers have no image lowering or band bending", "the k-mesh is shifted to leave out the zone's centre, so states at a band's very edge aren't sampled; a negative barrier means that the Fermi level lies in the band, and its size is rough", "VASP supplied the band edges' small steps from the k-mesh to the true extrema, and the spin–orbit shift", "the search could add or remove outer atoms, so the element that meets the contact needn't be the one that usually ends this face"], "electron_barrier_eV": 0.23, "hole_barrier_eV": 2.68, "hse06_band_gap_eV": 2.91, "interface_energy_J_per_m2": 1.13, "interface_energy_with_no_reservoir_J_per_m2": 1.48, "values_are": "means over the cells", "cells_without_a_result": 0, "barrier_standard_error_eV": 0.27, "barrier_standard_error_is": "from the 0.27 eV by which such a contact's cells usually scatter", "chemical_potentials_against_the_elements_eV": {"Si": -0.36, "C": -0.36, "Ti": -1.73}, "cells": [{"contact_face": "(111)", "contact_strains_percent": [0.5, 0.5], "area_angstrom2": 24.6, "formula": "C42Si27Ti18", "electron_barrier_eV": 0.23, "hole_barrier_eV": 2.68, "interface_energy_J_per_m2": 1.13, "rough_electron_barrier_at_the_opposite_face_eV": 0.91, "k_mesh": [6, 6, 1], "largest_force_eV_per_angstrom": 0.05, "relaxation_settled": true, "thickest_mixed_layer_angstrom": 0.0, "contact_atoms": 33, "contact_atoms_over_3.6_angstrom_from_the_semiconductors": 24, "structure_from_the_learned_potential": {"lattice_angstrom": [[4.615, 2.664, 0.0], [-4.615, 2.664, 0.0], [0.002, 1.762, 36.747]], "species": ["Ti", "Ti", "Ti", "C", "C", "C", "Ti", "Ti", "Ti", "Si", "Si", "Si", "C", "C", "C", "Si", "Si", "Si", "C", "C", "C", "Si", "Si", "Si", "C", "C", "C", "Si", "Si", "Si", "C", "C", "C", "Si", "Si", "Si", "C", "C", "C", "Si", "Si", "Si", "C", "C", "C", "Si", "Si", "Si", "C", "C", "C", "Si", "Si", "Si", "C", "C", "C", "Si", "Si", "Si", "C", "C", "C", "Ti", "Ti", "Ti", "C", "C", "C", "Ti", "Ti", "Ti", "C", "C", "C", "Ti", "Ti", "Ti", "C", "C", "C", "Ti", "Ti", "Ti", "C", "C", "C"], "cartesian_positions_angstrom": [[0.003, 1.782, -14.796], [-1.536, 4.446, -14.796], [1.541, 4.446, -14.796], [-1.535, 2.667, -13.481], [0.003, 5.331, -13.481], [1.541, 2.667, -13.481], [-3.075, 3.557, -12.359], [3.078, 3.557, -12.359], [0.001, 3.557, -12.359], [3.076, 1.778, -10.356], [-0.0, 1.778, -10.356], [1.538, 4.442, -10.356], [3.076, 3.555, -9.764], [-0.0, 3.555, -9.764], [-3.077, 3.555, -9.764], [-1.539, 0.89, -7.86], [-0.001, 3.555, -7.861], [-3.078, 3.555, -7.861], [1.537, 2.666, -7.256], [-4.615, 2.666, -7.256], [-1.539, 2.666, -7.257], [-1.538, 2.665, -5.347], [0.0, 0.002, -5.346], [1.539, 2.666, -5.346], [1.539, 0.889, -4.727], [-1.538, 0.889, -4.726], [-0.0, 3.553, -4.727], [1.538, 0.888, -2.831], [-1.538, 0.888, -2.831], [0.0, 3.553, -2.831], [0.0, 1.776, -2.204], [1.538, 4.441, -2.204], [-1.538, 4.441, -2.204], [0.0, 1.776, -0.317], [1.538, 4.441, -0.317], [-1.538, 4.441, -0.317], [-1.538, 2.664, 0.307], [0.0, 0.0, 0.307], [1.538, 2.664, 0.307], [-1.538, 2.664, 2.2], [0.0, 0.0, 2.2], [1.538, 2.664, 2.2], [0.0, 1.776, 2.831], [1.538, 4.441, 2.831], [-1.538, 4.441, 2.831], [0.0, 1.774, 4.713], [1.538, 4.438, 4.713], [-1.539, 4.439, 4.713], [1.538, 0.886, 5.349], [-1.538, 0.886, 5.349], [-0.0, 3.55, 5.349], [-1.539, 0.885, 7.222], [-0.001, 3.549, 7.222], [-3.078, 3.549, 7.222], [-1.539, 2.661, 7.857], [1.538, 2.661, 7.857], [-4.616, 2.661, 7.857], [1.54, 2.66, 9.731], [-1.537, 2.66, 9.73], [-4.614, 2.66, 9.731], [0.002, 3.548, 10.412], [-3.075, 3.548, 10.412], [-1.537, 0.884, 10.412], [-1.536, 4.437, 12.07], [-3.074, 1.773, 12.07], [0.002, 1.773, 12.07], [-1.536, 2.658, 13.153], [-4.613, 2.658, 13.153], [1.54, 2.658, 13.153], [-1.536, 0.883, 14.493], [0.002, 3.548, 14.493], [-3.075, 3.548, 14.493], [0.003, 1.768, 15.711], [-3.074, 1.768, 15.711], [-1.536, 4.433, 15.711], [-4.612, 2.658, 16.969], [1.542, 2.658, 16.969], [-1.535, 2.658, 16.969], [0.003, 3.543, 18.22], [-3.073, 3.543, 18.22], [-1.535, 0.878, 18.22], [0.004, 1.769, 19.467], [-3.073, 1.769, 19.467], [-1.534, 4.433, 19.467], [-4.611, 2.653, 20.73], [1.543, 2.653, 20.73], [-1.534, 2.653, 20.73]]}, "structure_relaxed_in_r2scan": {"lattice_angstrom": [[4.615, 2.664, 0.0], [-4.615, 2.664, 0.0], [0.002, 1.769, 36.734]], "species": ["Ti", "Ti", "Ti", "C", "C", "C", "Ti", "Ti", "Ti", "Si", "Si", "Si", "C", "C", "C", "Si", "Si", "Si", "C", "C", "C", "Si", "Si", "Si", "C", "C", "C", "Si", "Si", "Si", "C", "C", "C", "Si", "Si", "Si", "C", "C", "C", "Si", "Si", "Si", "C", "C", "C", "Si", "Si", "Si", "C", "C", "C", "Si", "Si", "Si", "C", "C", "C", "Si", "Si", "Si", "C", "C", "C", "Ti", "Ti", "Ti", "C", "C", "C", "Ti", "Ti", "Ti", "C", "C", "C", "Ti", "Ti", "Ti", "C", "C", "C", "Ti", "Ti", "Ti", "C", "C", "C"], "cartesian_positions_angstrom": [[0.0, 1.778, -14.876], [-1.538, 4.443, -14.876], [1.538, 4.443, -14.876], [-1.538, 2.667, -13.552], [0.0, 5.331, -13.552], [1.538, 2.667, -13.552], [-3.077, 3.554, -12.442], [3.077, 3.555, -12.442], [0.0, 3.554, -12.442], [3.077, 1.778, -10.39], [0.0, 1.778, -10.39], [1.538, 4.442, -10.39], [3.077, 3.554, -9.742], [-0.0, 3.554, -9.742], [-3.076, 3.554, -9.742], [-1.538, 0.889, -7.869], [0.001, 3.554, -7.868], [-3.076, 3.554, -7.868], [1.539, 2.666, -7.24], [-4.614, 2.665, -7.24], [-1.538, 2.665, -7.24], [-1.538, 2.665, -5.351], [0.0, 0.001, -5.351], [1.538, 2.665, -5.351], [1.538, 0.889, -4.714], [-1.538, 0.889, -4.714], [-0.0, 3.553, -4.714], [1.538, 0.888, -2.831], [-1.538, 0.888, -2.831], [0.0, 3.553, -2.831], [0.0, 1.776, -2.204], [1.538, 4.441, -2.204], [-1.538, 4.441, -2.204], [0.0, 1.776, -0.317], [1.538, 4.441, -0.317], [-1.538, 4.441, -0.317], [-1.538, 2.664, 0.307], [0.0, 0.0, 0.307], [1.538, 2.664, 0.307], [-1.538, 2.664, 2.2], [0.0, 0.0, 2.2], [1.538, 2.664, 2.2], [0.0, 1.776, 2.831], [1.538, 4.441, 2.831], [-1.538, 4.441, 2.831], [-0.0, 1.775, 4.717], [1.538, 4.44, 4.717], [-1.538, 4.44, 4.717], [1.538, 0.887, 5.347], [-1.538, 0.887, 5.347], [-0.0, 3.551, 5.347], [-1.538, 0.885, 7.234], [0.001, 3.55, 7.234], [-3.076, 3.55, 7.234], [-1.538, 2.661, 7.858], [1.539, 2.661, 7.858], [-4.614, 2.661, 7.858], [1.539, 2.662, 9.752], [-1.538, 2.662, 9.752], [-4.614, 2.662, 9.752], [0.001, 3.549, 10.409], [-3.076, 3.549, 10.409], [-1.537, 0.885, 10.409], [-1.537, 4.445, 12.101], [-3.075, 1.781, 12.101], [0.001, 1.781, 12.101], [-1.537, 2.665, 13.169], [-4.614, 2.665, 13.169], [1.54, 2.665, 13.169], [-1.537, 0.888, 14.506], [0.001, 3.553, 14.506], [-3.075, 3.553, 14.506], [0.002, 1.776, 15.693], [-3.075, 1.776, 15.693], [-1.537, 4.441, 15.693], [-4.613, 2.663, 16.948], [1.54, 2.663, 16.948], [-1.537, 2.663, 16.948], [0.002, 3.55, 18.182], [-3.075, 3.55, 18.182], [-1.537, 0.886, 18.182], [0.002, 1.773, 19.405], [-3.075, 1.773, 19.405], [-1.537, 4.438, 19.405], [-4.613, 2.66, 20.672], [1.54, 2.66, 20.672], [-1.537, 2.66, 20.672]]}}], "notes_on_the_results": {"notes": ["the search could add or remove atoms at the chemical potentials given, as if from a reservoir, and the interface energy includes what that gained; had the two crystals been their only source, with pure elements left over, the same cells would give 1.48 J/m², or less if those elements reacted in turn"]}, "run_times": ["structure search with the learned potential PET-MAD, 2 runs (87 to 203 atoms): 454 to 987 s each on 16 vCPUs (AMD EPYC).", "r²SCAN relaxation in our DFT code (87 atoms): 197 s on 16 vCPUs (Intel Xeon).", "r²SCAN single point in our DFT code (87 atoms): 254 s on 16 vCPUs (Intel Xeon)."]}